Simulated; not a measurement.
{"formula": "DyCuIn", "space_group": "P-62m", "property": "optical response and colour of a metal", "method": {"name": "r²SCAN", "program": "our DFT code", "known_error": "In our tests on 21 metals, its reflectance near 633 nm missed the measured one by 4 percentage points in the median, but by 19 to 28 in copper, TiN and AuAl₂, and in an earlier test by 38 in VN."}, "notes": ["The spectrum is that of independent particles, without local fields or spin–orbit coupling. The free electrons' damping isn't calculated, but taken as 0.1 eV. The transitions between bands are smeared by 0.1 eV, and their lifetimes, which would smooth peaks and dips, are left out.", "A reflectance is a flat surface's at normal incidence, and the colour is that of its mirror reflection in daylight. They and ε are means over polarisations. The film is free-standing and has that mean ε, and the sunlight is AM1.5G. The sphere is far smaller than the wavelength, and a value for a range is a mean over photon energy. The dip is the lowest clear local minimum from 390 to 750 nm, and its place is only rough.", "r²SCAN puts the filled d bands of Cu too high, so any transitions from them begin too low, in a true metal by some tenths of an eV. The 4f electrons of Dy are held in the core, so every transition from or to them is missing.", "The lowest plasmon is taken as the first energy at which ε₁ rises through zero with an ε₂ under 2, or under 5 if that zero is sharp. The strongest peak of energy loss can lie far higher. Over 8 eV ε₁ often grazes zero, so the plasmon can be many eV wide, and another zero could have counted. Its energy hasn't been tested against measurement.", "The remaining notes are on the crystal's structure and ground state.", "Dy is calculated as trivalent, with its 4f electrons held in the core, so their moment and levels are left out. Its PAW file is pslibrary's, regenerated with an added f projector that was set by agreement with VASP."], "caution": "The crystal's structure or ground state is in some doubt; see the notes after the results.", "values": {"unscreened_plasma_energy_of_free_electrons_eV": 3.72, "least_unscreened_plasma_energy_over_polarisations_eV": 2.47, "polarisation_of_plasmon_and_onset": "along c", "lowest_plasmon_eV": 13.35, "interband_onset_eV": null, "reflectance_percent": {"450 nm": 50, "550 nm": 54, "633 nm": 52, "650 nm": 54}, "permittivity_at_633_nm": {"ε1": 0.24, "ε2": 16}, "dip_in_reflectance": {"wavelength_nm": 410, "reflectance_percent": 44}, "interband_ε2": {"0.5 eV": 26, "0.75 eV": 44, "1 eV": 35, "1.25 eV": 30, "1.5 eV": 29, "2 eV": 16, "3 eV": 13, "5 eV": 6.4}, "colour_CIELAB": {"L*": 77, "a*": -1, "b*": 3, "C*": 4}, "sunlight_absorbed_by_an_opaque_piece_percent": 43, "daylight_through_a_10_nm_film_percent": 25, "width_of_hyperbolic_range_eV": 0.0, "absorption_of_a_small_sphere_in_water_um2_per_um3": {"400 to 700 nm": 16, "700 to 1350 nm": 5.0}, "mean_interband_ε2_from_800_to_2500_nm": 34}, "structure": {"cell": {"a": 7.468, "c": 3.857}, "sites": [["Dy", "3f", 0.4101, 0, 0], ["Cu", "1a", 0, 0, 0], ["Cu", "2d", "1/3", "2/3", 0.5], ["In", "3g", 0.7447, 0, 0.5]], "relaxed_in": "r²SCAN", "starting_structure": "a calculated one from the Materials Project"}, "ground_state": {"method": "r²SCAN", "program": "our DFT code", "energy_above_hull_meV_per_atom": 0, "magnetic_order_without_4f_moments": "none"}, "notes_on_the_results": {"notes": ["The free electrons' plasma energy is 3.72 eV (2.5 across c and 5.4 along c). The plasmon is given for light polarised along c, where the crystal conducts best. That polarisation's ε₁ first rises through zero at 1.26 eV, but with an ε₂ of 22 that is too damped to count as a plasmon. The lowest zero that is sharp, or has little loss, is the plasmon at 13.35 eV.", "Up to 8 eV, the mean ε₂ of the transitions between bands has local peaks of 44 at 0.8 eV and 16 at 3.3 eV. For light polarised along c, the ε₂ of the transitions between bands is already over 1 at 0.3 eV, the lowest energy that is looked at, so no onset is given. A clear window, in which it stays under 1 just above the plasmon, is looked for only where the plasmon lies under 5 eV.", "At 633 nm, by axis, ε is 3.4 + 18i across c and −6.2 + 13i along c. Depending on the polarisation, it reflects 49% across c and 58% along c, a contrast of 9 points.", "The absorption of a small sphere of it in water has no strong, clear peak between 0.5 and 5 eV, but rises to 84 μm² per μm³ by 5 eV. The sphere's plasmon needs ε₁ near −3.5 and a small ε₂.", "From 0.31 eV to 1.25 eV, ε₁ is negative for one polarisation and positive for another, and that is the widest of several such stretches. But to count as hyperbolic it has to be larger in size than ε₂ in both, and no such range is 0.05 eV wide. Within that stretch it comes nearest at 0.48 eV, where ε is 35 + 39i across c and −94 + 33i along c.", "The remaining notes are on the crystal's structure and ground state.", "Learned potentials relaxed some other structures of this formula and put them higher, and DFT didn't calculate them, so one may still be lower."]}, "run_times": {"this_property": ["Our DFT code, r²SCAN single point with independent-particle optics (9 atoms, 396 k-points, 69 empty bands): 74 min on 4 vCPUs (AMD EPYC)."]}}